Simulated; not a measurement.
{"formula": "Rb3Os2Br9", "space_group": "P6_3/mmc", "property": "Mössbauer parameters", "of": {"nucleus": "189Os"}, "method": {"name": "r²SCAN+rVV10", "program": "dft", "known_error": "These runs use's own PAW data, which differ from the ground state's."}, "notes": ["The parameters are for atoms at rest. Velocities are for the γ ray of 36.2 keV. The coupling is eQVzz, for the ground level's tabulated quadrupole moment Q of +860 mb (Stone, IAEA, INDC(NDS)-0833, 2021).", "The isomer shift is against a source of ¹⁸⁹Ir, from the density at the nucleus by a straight line that is fitted to the measured shifts of 5 sites. So few sites, none of them in an alloy, make the known error itself unsure, and three of them are complex ions, which we calculated in salts of our own choice. We haven't compared this nucleus's calculated couplings with measured ones.", "Spin–orbit coupling is left out, which can move the gradients at and beside Os. In our tests it moved some heavy elements' by next to nothing, and Bi's in Bi₂Se₃ by over half.", "The line was fitted to shifts from −3.64 to +1.64 mm/s, so one outside that range may be further off."], "caution": "The crystal's structure or ground state is in some doubt; see the notes after the results.", "structure": {"cell": {"a": 7.366, "c": 17.78}, "sites": [["Rb", "2b", 0, 0, 0.25], ["Rb", "4f", "1/3", "2/3", 0.0692], ["Os", "4f", "1/3", "2/3", 0.6747], ["Br", "6h", 0.498, -0.004, 0.25], ["Br", "12k", 0.1741, 0.3482, 0.5926]], "relaxed_in": "r²SCAN+rVV10", "starting_structure": "a calculated one from the Materials Project"}, "values": {"sites": {"Os": {"isomer_shift_mm_per_s": 1.7, "quadrupole_coupling_mm_per_s": 20.05, "Vzz_1e21_V_per_m2": 28.2, "asymmetry": 0, "Vzz_axis": "along c (towards a neighbouring Os)"}}}, "ground_state": {"method": "r²SCAN+rVV10", "program": "dft", "energy_above_hull_meV_per_atom": 60, "magnetic_order": "none"}, "notes_on_the_results": {"notes": ["By Löwdin's projections in the DFT code, Os's d orbitals hold 6.83 electrons, and dxy + dx²−y² − (dxz + dyz)/2 − dz² is +0.53, with z along the axis of Vzz. These counts move charge from anions to cations, so they compare only between sites with like neighbours, and to about 0.03 electron. A positive imbalance makes Vzz more positive, but uneven p orbitals, which aren't counted, often outweigh it.", "The remaining notes are on the crystal's structure and ground state.", "At its size, the gap in r²SCAN+rVV10 is typically 20 to 40% too narrow, by our tests, and can be under half the real one."]}, "run_times": {"this_property": ["r²SCAN+rVV10 single point with electric field gradients (28 atoms, 75 k-points): 91 s on 4 vCPUs (Intel Xeon).", "r²SCAN+rVV10 single point (28 atoms, 75 k-points): 19 s on 16 vCPUs (AMD EPYC).", "Together these used 11 vCPU-minutes."]}}